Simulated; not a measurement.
{"formula": "TaSb2", "space_group": "C2/m", "property": "electric field gradients and quadrupole couplings", "method": {"name": "r²SCAN", "program": "dft", "known_error": "In our tests on 74 crystals, 83 quadrupole couplings of various elements lay typically 10% from the measured ones, and within 25% four times in five, though small ones can be far off."}, "notes": ["The gradients are for atoms at rest. Vzz is the tensor's principal value of largest size. A coupling is the size of eQVzz/h, for the isotope's tabulated quadrupole moment Q (Stone, IAEA, INDC(NDS)-0833, 2021). A site's number counts its element's sites in the structure's order.", "Spin–orbit coupling is left out, which can move the gradients at and beside Ta and Sb. In our tests it moved some heavy elements' by next to nothing, and Bi's in Bi₂Se₃ by over half."], "caution": "Some of these results are doubtful; see the notes after them.", "values": {"sites": {"Ta": {"Vzz_1e21_V_per_m2": -17.8, "asymmetry": 0.31, "isotope": "181Ta", "quadrupole_coupling_size_MHz": 1362, "highest_NQR_line_MHz": 289}, "Sb1": {"Vzz_1e21_V_per_m2": -20.2, "asymmetry": 0.8, "Vzz_axis": "at 78° to its shortest bond (to Sb)", "isotope": "121Sb", "quadrupole_coupling_size_MHz": 266, "highest_NQR_line_MHz": 72.7}, "Sb2": {"Vzz_1e21_V_per_m2": -7.49, "asymmetry": 0.61, "Vzz_axis": "at 47° to its shortest bond (to Ta)", "isotope": "121Sb", "quadrupole_coupling_size_MHz": 98.3, "highest_NQR_line_MHz": 27.7}}}, "structure": {"cell": {"a": 10.272, "b": 3.69, "c": 8.356, "beta": 120.48}, "sites": [["Ta", "4i", 0.151, 0, 0.1893], ["Sb", "4i", 0.1483, 0, 0.5347], ["Sb", "4i", 0.4048, 0, 0.11]], "relaxed_in": "r²SCAN", "starting_structure": "a calculated one from the Materials Project"}, "ground_state": {"method": "r²SCAN", "program": "dft", "energy_above_hull_meV_per_atom": 0, "magnetic_order": "none"}, "notes_on_the_results": {"notes": ["By Löwdin's projections, Sb1's p orbital along the axis of Vzz holds 1.25 electrons, and the two across it 1.05 each on average; Sb2's p orbital along the axis of Vzz holds 1.20 electrons, and the two across it 1.12 each on average. These counts move charge from anions to cations, so they compare only between sites with like neighbours, and to about 0.03 electron. They can explain a change of tens of percent in a gradient, but no smaller one.", "At Ta, a coarser mesh of k-points may change the gradient by up to a quarter, or by 0.04 × 10²¹ V/m² where it is small.", "Where the asymmetry is near 1, Vzz's sign and axis say little."]}, "run_times": {"this_property": ["r²SCAN single point with electric field gradients, 2 runs (6 atoms): 9 s (1,470 k-points) and 17 s (3,072 k-points) on 16 vCPUs (AMD EPYC).", "r²SCAN single point (6 atoms, 756 k-points): 26 s on 4 vCPUs (AMD EPYC).", "Together these used 8.7 vCPU-minutes."]}}